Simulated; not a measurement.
{"material": "amorphous Zr₄₄Y₂₈Hf₁₅Si₁₃ oxide", "family": "amorphous high-κ oxides", "design": {"base": "Zr", "second": "Y", "second_percent": 28, "third": "Hf", "third_percent": 15, "fourth": "Si", "fourth_percent": 13, "nitrogen": 0}, "nominal_atomic_percent": {"Hf": 5.24, "O": 65.03, "Si": 4.55, "Y": 9.79, "Zr": 15.38}, "method": "The learned potential PET-MAD-S 1.6 cooled 6 melts of about 101 atoms (starting temperature 3900 to 4400 K) at 87 to 97 K/ps, with its pressure corrected to DFT's, to 45% of their starting temperature, and then to 300 K in a few ps. r²SCAN+rVV10 then relaxed each glass's atoms and volume at 0 K. Springs kept the hot anions from pairing. So fast a quench leaves more disorder than a real glass has, and the composition may really crystallise or unmix. VASP then calculated the cells in r²SCAN+rVV10 at one k-point, without spin. A cell counts as relaxed if no force is over 0.15 eV/Å. A learned potential proposes how the ions follow a strain or a field, and directions in which it slides are pinned. That can leave one cell's modulus a fifth too high. The moduli are Voigt's averages, an upper bound. Neighbours are counted within 1.32 times the cation's usual distance to its three nearest anions, and their means are over the cations. The mean bond length averages each kind of bond's median. The formation energy is from the elements' crystals and molecules, whose runs had their own cutoff and k-meshes, with no correction. The electrons' responses are plain r²SCAN's. The spectrum is of independent electrons on a finer mesh, with the empty bands raised by HSE06's shift. Tauc's line is fitted where α is 30,000 to 200,000 per cm, and no gap is given where it ends well below the cells' lowest transitions. The index is at 633 nm, from ε∞ in a finite field, with that spectrum's dispersion.", "check_against_measurements": {"summary": "Against measurements on dense films and bulk glasses of oxides and oxynitrides, this method's mean error, and its root-mean-square error in a change, were: density 1% low and 5% (45 cases); Young's modulus 18% low and 21% (29 cases); index 1% high and 3% (34 cases); dielectric constant κ 3% low and 37% (76 cases); Tauc gap 13% low and 23% (31 cases, and 1 with no value). Over amorphous materials of all sorts, they were 1% high and 2% for 50 bond lengths, and 1% high and 13% for 53 coordination numbers. No formation energy or thermal conductivity was compared.", "properties": {"density": {"bar": "met", "least_change_taken_as_resolved": "12%"}, "Young's modulus": {"bar": "missed, with an error in a change of 21% (23% among films), against a bar of 11% and 64% for predicting no change", "least_change_taken_as_resolved": "26%"}, "refractive index": {"bar": "missed, with an error in a change of 4.1% among films, against a bar of 3.5% and 19% for predicting no change", "least_change_taken_as_resolved": "7%"}, "dielectric constant κ": {"bar": "missed, with an error in a change of 37% (45% among films), against a bar of 15% and 90% for predicting no change", "least_change_taken_as_resolved": "57%"}, "Tauc gap": {"bar": "missed, with an error in a change of 23%, against a bar of 9% and 39% for predicting no change", "least_change_taken_as_resolved": "26%"}, "mean bond length": {"bar": "missed, with an error in a change of 2.7% among films, against a bar of 2% and 22% for predicting no change", "least_change_taken_as_resolved": "4%"}, "mean coordination number": {"bar": "missed, with an error in a change of 13% (15% among films), against a bar of 10% and 69% for predicting no change", "least_change_taken_as_resolved": "17%"}}}, "known_limit": "In the comparison with measurements, five of nine films with much La or Zr had a calculated κ of 1.6 to 1.8 times the measured one, though two of LaLuO₃ had a third too little. So a rise in κ that comes from adding either may not be real.", "density_g_per_cm3": {"mean": 5.621, "standard_error": 0.064, "cells": 6}, "youngs_modulus_gpa": {"mean": 123.07, "standard_error": 7.406, "cells": 5}, "refractive_index": {"mean": 2.025, "standard_error": 0.012, "cells": 4}, "static_dielectric_constant": {"mean": 17.648, "standard_error": 0.48, "cells": 4}, "tauc_gap_ev": {"mean": 5.482, "standard_error": 0.091, "cells": 4}, "mean_coordination": {"mean": 6.127, "standard_error": 0.08, "cells": 6}, "mean_bond_length_angstrom": {"mean": 2.14, "standard_error": 0.005, "cells": 6}, "formation_energy_ev_per_atom": {"mean": -3.648, "standard_error": 0.004, "cells": 6}, "reuss_lower_bound_on_youngs_modulus_gpa": 114.694, "neighbours": {"Hf": {"O": {"number": 6.094, "median_distance_angstrom": 2.085}}, "O": {"Hf": {"number": 0.495, "median_distance_angstrom": 2.085}, "Si": {"number": 0.274, "median_distance_angstrom": 1.631}, "Y": {"number": 1.041, "median_distance_angstrom": 2.325}, "Zr": {"number": 1.487, "median_distance_angstrom": 2.123}}, "Si": {"O": {"number": 4.0, "median_distance_angstrom": 1.631}}, "Y": {"O": {"number": 6.833, "median_distance_angstrom": 2.325}}, "Zr": {"O": {"number": 6.301, "median_distance_angstrom": 2.123}}}, "spectrum": {"note": "Near and below the gap it includes the defect states that so fast a quench leaves.", "photon_energy_ev": [4.5, 5.0, 5.5, 6.0, 6.5, 7.0, 7.5, 8.0, 8.5], "epsilon_2": [0.0, 0.002, 0.061, 0.464, 1.719, 3.132, 4.059, 4.614, 4.907]}, "notes_on_the_results": {"remarks": ["Cell 4 gave no elastic constants. They came out unstable, which this method's noise can cause.", "HSE06's highest filled and lowest empty levels at Γ, which may be a defect's, lie 5.00, 5.24, 5.32, 5.27 eV apart in the cells. It puts the six levels on each side of the gap 1.14 eV further apart, on average, than r²SCAN does.", "Tauc's line is fitted to the cells' mean r²SCAN spectrum of independent electrons, raised by that much, where α is 30,000 to 200,000 cm⁻¹. α first reaches 10,000 cm⁻¹ at 5.60 eV and 100,000 cm⁻¹ at 6.20 eV.", "The cells' own indices are 2.052, 2.028, 1.995, 2.023, and those cells' mean density is 5.574 g/cm³."]}, "run_times": ["melt and quench on the learned potential PET-MAD-S 1.6 (with VASP's single points, to correct its pressure), 6 runs (100 to 103 atoms): 5,755 to 7,686 s each on 4 vCPUs (AMD EPYC).", "r²SCAN+rVV10 relaxation in VASP, 6 runs (100 to 103 atoms): 294 to 605 s each on 16 vCPUs (AMD EPYC, Intel Xeon).", "r²SCAN response to a field in VASP, 4 runs (100 to 103 atoms): 863 to 2,780 s each on 16 vCPUs (AMD EPYC, Intel Xeon).", "r²SCAN+rVV10 force constants in VASP, 4 runs (100 to 103 atoms): 537 to 820 s each on 16 vCPUs (AMD EPYC, Intel Xeon).", "r²SCAN+rVV10 elastic constants in VASP, 5 runs (100 to 103 atoms): 559 to 1,182 s each on 16 vCPUs (AMD EPYC, Intel Xeon).", "HSE06 levels in VASP, 4 runs (100 to 103 atoms): 192 to 348 s each on 16 vCPUs (AMD EPYC).", "r²SCAN optical spectrum in VASP, 4 runs (100 to 103 atoms): 400 to 889 s each on 16 vCPUs (AMD EPYC).", "r²SCAN+rVV10 elastic constants in VASP, with no result: 765 s on 16 vCPUs (Intel Xeon)."]}